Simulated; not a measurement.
{"formula": "CaY2O4", "space_group": "Cmcm", "property": "band gap", "method": {"name": "HSE06, without phonons or spin–orbit coupling, but for the values that name the coupling", "program": "dft"}, "notes": ["Coordinates of k are in the reciprocal axes of the conventional cell."], "caution": "The crystal's structure or ground state is in some doubt; see the notes after the results.", "values": {"band_gap_eV": 4.72, "gap_type": "indirect", "valence_top_at": "Γ", "conduction_bottom_at": "zone-boundary point k = (0, 1, 0)", "least_direct_gap_eV": 4.85, "least_direct_gap_at": "zone-boundary point k = (0, 1, 0)", "band_gap_with_spin_orbit_eV": 4.72}, "structure": {"cell": {"a": 3.299, "b": 10.991, "c": 10.884}, "sites": [["Ca", "4c", 0, 0.1122, 0.25], ["Y", "8f", 0, 0.3677, 0.0745], ["O", "4a", 0, 0, 0], ["O", "4c", 0, 0.4673, 0.25], ["O", "8f", 0, 0.2673, 0.6133]], "relaxed_in": "r²SCAN", "starting_structure": "a calculated one from the Materials Project"}, "ground_state": {"method": "r²SCAN", "program": "dft", "energy_above_hull_meV_per_atom": 74, "band_gap_eV": 3.69, "magnetic_order": "none"}, "notes_on_the_results": {"notes": ["Spin–orbit coupling doesn't change the gap in r²SCAN on this structure, and so is taken not to change HSE06's.", "The remaining notes are on the crystal's structure and ground state.", "Another structure of this formula, one from the Materials Project in space group Fd-3m, lies 17 meV per atom below the crystal."], "on_the_method": {"known_error": "In our tests on crystals other than halides to which it gave 4 to 6 eV, HSE06 missed 14 measured band gaps by 0.4 eV on average, nearly always too narrow, and 28 edges of absorption by as much, either way."}}, "run_times": {"this_property": ["HSE06 single point with band energies (14 atoms, 24 k-points, bands at 3 k-points): 14 s on 16 vCPUs (AMD EPYC).", "r²SCAN+SOC single point with band energies (14 atoms, 81 k-points, with a search for the band edges over many further k-points): 17 s on 16 vCPUs (AMD EPYC).", "Together these used 8.3 vCPU-minutes.", "Of these, the runs added for a study of the band edges with spin–orbit coupling (methods run: r²SCAN+SOC) used 4.5 vCPU-minutes.", "A calculation may also rest on runs that weren't added for it."]}}